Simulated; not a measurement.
{"formula": "Ti2GeSi3", "space_group": "Pmmn", "property": "core-level shift in X-ray photoemission", "of": {"line": "Ti 2p", "reference": "titanium, in space group 194"}, "method": {"name": "r²SCAN without spin–orbit coupling, with a core electron lifted to the Fermi level on one atom in a supercell of 96 atoms, and the valence electrons relaxed (ΔSCF). Our own script subtracts the reference crystal's result", "program": "VASP 6.6.1", "known_error": "In our tests on 43 lines of metals it missed the measured shifts by 0.3 eV on average, and Pd's and Pt's in intermetallics were about 0.6 too high."}, "notes": ["The sites of Ti are numbered as the structure lists them, and a value without a site is the mean over its atoms.", "A positive shift is a higher binding energy than the reference's. The initial-state part is from the level's depth in the ground state, and the screening part is positive where the hole is screened less well than in the reference. Satellites, vibrations and surfaces are left out.", "The level's depth is from the crystal's own cell, and the screening part from two runs of the supercell with the same settings, with the hole and without. There the hole's atom is a species of its own, and the others may have softer PAW files.", "The reference was calculated at its measured structure."], "values": {"binding_energy_from_the_fermi_level_eV": 454.04, "binding_energy_shift_eV": 0.24, "initial_state_part_eV": 0.14, "screening_part_eV": 0.1, "binding_energy_from_the_fermi_level_by_site_eV": {"Ti1": 454.09, "Ti2": 453.98}, "binding_energy_shift_by_site_eV": {"Ti1": 0.29, "Ti2": 0.18}, "initial_state_part_by_site_eV": {"Ti1": 0.21, "Ti2": 0.07}, "screening_part_by_site_eV": {"Ti1": 0.08, "Ti2": 0.11}, "counted_from": "the Fermi level", "reference_counted_from": "the Fermi level"}, "structure": {"origin_choice": 2, "cell": {"a": 3.553, "b": 3.582, "c": 13.816}, "sites": [["Ti", "2a", 0.25, 0.25, 0.1443], ["Ti", "2b", 0.25, 0.75, 0.3567], ["Ge", "2a", 0.25, 0.25, 0.8074], ["Si", "2a", 0.25, 0.25, 0.4999], ["Si", "2b", 0.25, 0.75, 0], ["Si", "2b", 0.25, 0.75, 0.6856]], "relaxed_in": "r²SCAN", "starting_structure": "an ordered model of a disordered alloy, made by putting other elements into a structure from the Materials Project or the Crystallography Open Database and relaxing it with the learned potential PET-OMat"}, "ground_state": {"method": "r²SCAN", "program": "our DFT code", "energy_above_hull_meV_per_atom": 38, "magnetic_order": "none"}, "run_times": {"this_property": ["VASP, r²SCAN ground state with its core levels, 2 runs: 37 s (2 atoms, 6,776 k-points) and 3.9 min (12 atoms, 504 k-points) on 16 vCPUs (AMD EPYC).", "VASP, r²SCAN ΔSCF core-level binding energy from a ground state and a core-hole run, 3 runs: from 8.3 min (36 atoms, 4×4×4 k-mesh) to 22 min (96 atoms, 3×3×3 k-mesh) on 16 vCPUs (AMD EPYC), summing to 51 min.", "Together these used 15 vCPU-hours.", "Its runs, timed or not, include those on its reference."]}}